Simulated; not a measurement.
{"formula": "Ba2GeBr6", "space_group": "P2_1/c", "property": "refractive index and optical absorption", "method": {"name": "r²SCAN+rVV10 by independent particles, moved to HSE06's gap, without excitons, local fields, phonons or spin–orbit coupling", "program": "dft", "known_error": "In our tests on 54 crystals with direct gaps over 1.2 eV, it missed the refractive index measured below the gap by 3% on average, while Abbe numbers were about a quarter too high, and absorption near the edge was often only half the measured."}, "notes": ["The onsets share the error of HSE06's gap. In our tests on 31 oxides and halides of Zn, Cd, Ga, In, Ge, Sn or Sb, HSE06's gap was nearly always narrower than the measured one, by 0.55 eV on average.", "The remaining notes are on the crystal's structure and ground state.", "The gap of a halide in r²SCAN+rVV10 is typically 25 to 35% too narrow, by our tests."], "structure": {"cell": {"a": 6.889, "b": 8.454, "c": 12.114, "beta": 123.19}, "sites": [["Ba", "4e", 0.2892, 0.1102, 0.7429], ["Ge", "2a", 0, 0, 0], ["Br", "4e", 0.1648, 0.0246, 0.2652], ["Br", "4e", 0.2067, 0.6981, 0.0526], ["Br", "4e", 0.3919, 0.1689, 0.0524]], "relaxed_in": "r²SCAN+rVV10", "starting_structure": "a calculated one from the Alexandria database"}, "values": {"refractive_index_at_long_wavelengths": 2.04, "electronic_permittivity": 4.15, "refractive_index_at_589_nm": 2.11, "refractive_index_at_589_nm_by_polarisation": {"at 6° from a": 2.09, "nearly perpendicular to the ab plane": 2.12, "along b": 2.13}, "birefringence_at_long_wavelengths": 0.041, "birefringence_at_589_nm": 0.045, "abbe_number": 19, "onset_of_direct_absorption_at_1_per_μm_eV": 4.06, "onset_above_band_gap_eV": 0.24, "onset_of_direct_absorption_at_10_per_μm_eV": 4.26, "direct_absorption_at_589_nm_per_μm": 0, "efficiency_of_an_ideal_solar_cell_0.5_μm_thick_by_direct_absorption_percent": 0.0}, "ground_state": {"method": "r²SCAN+rVV10", "program": "dft", "energy_above_hull_meV_per_atom": 12, "magnetic_order": "none"}, "notes_on_the_results": {"notes": ["Every transition is moved up by 0.57 eV, which makes the least direct gap 3.93 eV, as in HSE06. The band gap in HSE06 is 3.83 eV, and without phonons nothing is absorbed between the two.", "The transition across r²SCAN+rVV10's least direct gap, at Γ, is weak: its Kane energy 2|p|²/m is 0.18 eV, as a mean over polarisations. The first transition at that point whose mean Kane energy is 1 eV or more lies 0.54 eV higher.", "Some polarisation reaches 1 per μm at 3.98 eV, and at 4.27 eV all of them do, a spread of 0.29 eV. The first polarisation lies along b and the last nearly perpendicular to the ab plane, 90° apart.", "Up to 11 eV, the mean ε₂, smoothed by 0.1 eV, has peaks of 2.7 at 4.4 eV, 4.7 at 5.0 eV, 7.6 at 6.1 eV and 5.5 at 7.7 eV."]}, "run_times": {"this_property": ["HSE06 single point with band energies (18 atoms, 12 k-points, bands at 6 k-points): 31 s on 16 vCPUs (Intel Xeon).", "r²SCAN+rVV10 single point with independent-particle optics (18 atoms, 36 k-points, 198 bands, k·p interpolation between the k-points): 75 s on 16 vCPUs (Intel Xeon).", "r²SCAN+rVV10 single point with independent-particle optics (18 atoms, 36 k-points, 1 k-point for the optics, 62 empty bands): 28 s on 16 vCPUs (Intel Xeon).", "Together these used 36 vCPU-minutes."]}}